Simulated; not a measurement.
{"formula": "Sc5PdAu4", "space_group": "P4/mmm", "property": "Mössbauer parameters", "of": {"nucleus": "197Au"}, "method": {"name": "r²SCAN", "program": "dft", "known_error": "Those of linear gold(I) were 11 to 38% too small, and those of square-planar gold(III) up to 1.9 mm/s off, most of all where the measured one is near zero."}, "notes": ["Spin–orbit coupling is left out, which can move the gradients at and beside Au. In our tests it moved some heavy elements' by next to nothing, and Bi's in Bi₂Se₃ by over half.", "The line was fitted to shifts from −1.47 to +2.45 mm/s, so one outside that range may be further off."], "caution": "Some of these results are doubtful; see the notes after them.", "values": {"sites": {"Au1": {"isomer_shift_mm_per_s": null, "quadrupole_splitting_mm_per_s": -0.1, "Vzz_1e21_V_per_m2": -0.97, "asymmetry": 0, "Vzz_axis": "along c"}, "Au2": {"isomer_shift_mm_per_s": null, "quadrupole_splitting_mm_per_s": -0.11, "Vzz_1e21_V_per_m2": -1.06, "asymmetry": 0, "Vzz_axis": "along c"}}}, "structure": {"cell": {"a": 3.369, "c": 16.814}, "sites": [["Sc", "1a", 0, 0, 0], ["Sc", "2g", 0, 0, 0.202], ["Sc", "2g", 0, 0, 0.4043], ["Pd", "1d", 0.5, 0.5, 0.5], ["Au", "2h", 0.5, 0.5, 0.1004], ["Au", "2h", 0.5, 0.5, 0.3039]], "relaxed_in": "r²SCAN", "starting_structure": "a calculated one from the Alexandria database"}, "ground_state": {"method": "r²SCAN", "program": "dft", "energy_above_hull_meV_per_atom": 6, "magnetic_order": "none"}, "notes_on_the_results": {"notes": ["The parameters are for atoms at rest. Velocities are for the γ ray of 77.3 keV. The splitting has the sign of eQVzz, for the ground level's tabulated quadrupole moment Q of +547 mb (Stone, IAEA, INDC(NDS)-0833, 2021). A site's number counts its element's sites in the structure's order.", "At Au1 the isomer shift comes out as +5.73 mm/s.", "At Au2 the isomer shift comes out as +5.81 mm/s.", "At Au2, a coarser mesh of k-points changes the quadrupole splitting by 0.01 mm/s.", "By Löwdin's projections in the DFT code, Au1's d orbitals hold 9.60 electrons, and dxy + dx²−y² − (dxz + dyz)/2 − dz² is 0.00, with z along the axis of Vzz; Au2's d orbitals hold 9.60 electrons, and dxy + dx²−y² − (dxz + dyz)/2 − dz² is 0.00, with z along the axis of Vzz. These counts move charge from anions to cations, so they compare only between sites with like neighbours, and to about 0.03 electron. A positive imbalance makes Vzz more positive, but uneven p orbitals, which aren't counted, often outweigh it.", "The isomer shift is against a source in Pt, from the density at the nucleus by a straight line that is fitted to the measured shifts of 12 sites. It misses those by nearly a fifth of their range, so the shift isn't given as a value."]}, "run_times": {"this_property": ["r²SCAN single point with electric field gradients (10 atoms, 2,166 k-points): 1.9 min on 4 vCPUs (Intel Xeon).", "r²SCAN single point with electric field gradients on a coarser k-mesh as a check (10 atoms, 968 k-points): 45 s on 4 vCPUs (Intel Xeon).", "r²SCAN single point (10 atoms, 484 k-points): 30 s on 4 vCPUs (AMD EPYC).", "Together these used 13 vCPU-minutes."]}}